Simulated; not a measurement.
{"series": "Responses to fields and strains: AlN with n Mg on cation sites and n Hf on cation sites, in a cell of 48 formula units, as a film at +1% strain", "what_changes": "the number n", "about": "These values are gathered from the members' own records, and the series may have further members that aren't given here. A pair of members is compared in the methods that have both. The methods disagree on it if two put it in opposite orders, each by more than any stated margin, and it's otherwise too close to tell if one is within that margin. Signs are counted likewise. A percentage is null where the mean size is within the margin. Agreement between methods doesn't show that they're right.", "quantities": [{"quantity": "the wurtzite phase's static permittivity along c", "methods_and_checks": ["DFT, for one domain at 0 K, from structures that the learned potential PET-MAD proposed. Each functional has its own relaxations. Against measurements, the static permittivity of stress-free cells in r²SCAN+rVV10 had errors of −35 to +15% (9 values) in AlN and its alloys."], "members": [{"member": "n = 0 (Al48N48)", "r²SCAN+rVV10": 9.34, "r²SCAN": 9.35, "PBEsol": 10.02, "LDA": 9.75}, {"member": "n = 4 (Al40Mg4Hf4N48)", "r²SCAN+rVV10": 11.12, "r²SCAN": 11.13, "PBEsol": 11.98, "LDA": 11.69}, {"member": "n = 8 (Al32Mg8Hf8N48)", "r²SCAN+rVV10": 12.59, "r²SCAN": 12.53, "PBEsol": 13.57, "LDA": 13.4}], "agreement": {"margin": 0.05, "all methods": {"on_each_member's_sign": {"agree": 3, "disagree": 0}, "on_each_pair's_order": {"agree": 3, "disagree": 0}}, "r²SCAN against r²SCAN+rVV10": {"on_each_member's_sign": {"agree": 3, "disagree": 0}, "on_each_pair's_order": {"agree": 3, "disagree": 0}, "mean_difference": -0.0133, "mean_absolute_difference_as_percent_of_the_mean_size": 0.2, "mean_absolute_difference_in_changes_between_members_as_percent_of_their_mean_size": 2.2}, "PBEsol against r²SCAN+rVV10": {"on_each_member's_sign": {"agree": 3, "disagree": 0}, "on_each_pair's_order": {"agree": 3, "disagree": 0}, "mean_difference": 0.84, "mean_absolute_difference_as_percent_of_the_mean_size": 7.6, "mean_absolute_difference_in_changes_between_members_as_percent_of_their_mean_size": 9.2}, "LDA against r²SCAN+rVV10": {"on_each_member's_sign": {"agree": 3, "disagree": 0}, "on_each_pair's_order": {"agree": 3, "disagree": 0}, "mean_difference": 0.597, "mean_absolute_difference_as_percent_of_the_mean_size": 5.4, "mean_absolute_difference_in_changes_between_members_as_percent_of_their_mean_size": 12.3}}}, {"quantity": "the wurtzite phase's e33, in C/m²", "methods_and_checks": ["DFT, for one domain at 0 K, from structures that the learned potential PET-MAD proposed. Each functional has its own relaxations. Against measurements, the constants e of stress-free cells in r²SCAN+rVV10 had errors of −13 to +24% (14 values) in AlN and its alloys."], "members": [{"member": "n = 0 (Al48N48)", "r²SCAN+rVV10": 1.69, "r²SCAN": 1.65, "PBEsol": 1.78, "LDA": 1.84}, {"member": "n = 4 (Al40Mg4Hf4N48)", "r²SCAN+rVV10": 2.16, "r²SCAN": 2.09, "PBEsol": 2.27, "LDA": 2.35}, {"member": "n = 8 (Al32Mg8Hf8N48)", "r²SCAN+rVV10": 2.72, "r²SCAN": 2.62, "PBEsol": 2.84, "LDA": 2.98}], "agreement": {"margin": 0.015, "all methods": {"on_each_member's_sign": {"agree": 3, "disagree": 0}, "on_each_pair's_order": {"agree": 3, "disagree": 0}}, "r²SCAN against r²SCAN+rVV10": {"on_each_member's_sign": {"agree": 3, "disagree": 0}, "on_each_pair's_order": {"agree": 3, "disagree": 0}, "mean_difference": -0.07, "mean_absolute_difference_as_percent_of_the_mean_size": 3.2, "mean_absolute_difference_in_changes_between_members_as_percent_of_their_mean_size": 5.8}, "PBEsol against r²SCAN+rVV10": {"on_each_member's_sign": {"agree": 3, "disagree": 0}, "on_each_pair's_order": {"agree": 3, "disagree": 0}, "mean_difference": 0.107, "mean_absolute_difference_as_percent_of_the_mean_size": 4.9, "mean_absolute_difference_in_changes_between_members_as_percent_of_their_mean_size": 2.9}, "LDA against r²SCAN+rVV10": {"on_each_member's_sign": {"agree": 3, "disagree": 0}, "on_each_pair's_order": {"agree": 3, "disagree": 0}, "mean_difference": 0.2, "mean_absolute_difference_as_percent_of_the_mean_size": 9.1, "mean_absolute_difference_in_changes_between_members_as_percent_of_their_mean_size": 10.7}}}, {"quantity": "the wurtzite phase's d33 with its plane clamped, in pm/V", "methods_and_checks": ["DFT, for one domain at 0 K, from structures that the learned potential PET-MAD proposed. Each functional has its own relaxations. Against measurements, the constants d of stress-free cells in r²SCAN+rVV10 had errors of −22 to +28% (9 values) in AlN and its alloys."], "members": [{"member": "n = 0 (Al48N48)", "r²SCAN+rVV10": 4.78, "r²SCAN": 4.65, "PBEsol": 5.5, "LDA": 5.43}, {"member": "n = 4 (Al40Mg4Hf4N48)", "r²SCAN+rVV10": 7.82, "r²SCAN": 7.55, "PBEsol": 9.06, "LDA": 9.04}, {"member": "n = 8 (Al32Mg8Hf8N48)", "r²SCAN+rVV10": 13.26, "r²SCAN": 12.63, "PBEsol": 15.58, "LDA": 15.88}], "agreement": {"margin": 0.05, "all methods": {"on_each_member's_sign": {"agree": 3, "disagree": 0}, "on_each_pair's_order": {"agree": 3, "disagree": 0}}, "r²SCAN against r²SCAN+rVV10": {"on_each_member's_sign": {"agree": 3, "disagree": 0}, "on_each_pair's_order": {"agree": 3, "disagree": 0}, "mean_difference": -0.343, "mean_absolute_difference_as_percent_of_the_mean_size": 4.0, "mean_absolute_difference_in_changes_between_members_as_percent_of_their_mean_size": 5.9}, "PBEsol against r²SCAN+rVV10": {"on_each_member's_sign": {"agree": 3, "disagree": 0}, "on_each_pair's_order": {"agree": 3, "disagree": 0}, "mean_difference": 1.43, "mean_absolute_difference_as_percent_of_the_mean_size": 16.6, "mean_absolute_difference_in_changes_between_members_as_percent_of_their_mean_size": 18.9}, "LDA against r²SCAN+rVV10": {"on_each_member's_sign": {"agree": 3, "disagree": 0}, "on_each_pair's_order": {"agree": 3, "disagree": 0}, "mean_difference": 1.5, "mean_absolute_difference_as_percent_of_the_mean_size": 17.4, "mean_absolute_difference_in_changes_between_members_as_percent_of_their_mean_size": 23.2}}}, {"quantity": "the wurtzite phase's thickness coupling kt², in %", "methods_and_checks": ["DFT, for one domain at 0 K, from structures that the learned potential PET-MAD proposed. Each functional has its own relaxations. Against measurements, the coupling of stress-free cells in r²SCAN+rVV10 had errors of −4 to +94% (7 values) in AlN and its alloys."], "members": [{"member": "n = 0 (Al48N48)", "r²SCAN+rVV10": 8.9, "r²SCAN": 8.5, "PBEsol": 10.0, "LDA": 10.4}, {"member": "n = 4 (Al40Mg4Hf4N48)", "r²SCAN+rVV10": 14.6, "r²SCAN": 13.8, "PBEsol": 16.2, "LDA": 17.0}, {"member": "n = 8 (Al32Mg8Hf8N48)", "r²SCAN+rVV10": 24.4, "r²SCAN": 23.0, "PBEsol": 26.9, "LDA": 28.5}], "agreement": {"margin": 0.15, "all methods": {"on_each_member's_sign": {"agree": 3, "disagree": 0}, "on_each_pair's_order": {"agree": 3, "disagree": 0}}, "r²SCAN against r²SCAN+rVV10": {"on_each_member's_sign": {"agree": 3, "disagree": 0}, "on_each_pair's_order": {"agree": 3, "disagree": 0}, "mean_difference": -0.867, "mean_absolute_difference_as_percent_of_the_mean_size": 5.4, "mean_absolute_difference_in_changes_between_members_as_percent_of_their_mean_size": 6.5}, "PBEsol against r²SCAN+rVV10": {"on_each_member's_sign": {"agree": 3, "disagree": 0}, "on_each_pair's_order": {"agree": 3, "disagree": 0}, "mean_difference": 1.73, "mean_absolute_difference_as_percent_of_the_mean_size": 10.9, "mean_absolute_difference_in_changes_between_members_as_percent_of_their_mean_size": 9.0}, "LDA against r²SCAN+rVV10": {"on_each_member's_sign": {"agree": 3, "disagree": 0}, "on_each_pair's_order": {"agree": 3, "disagree": 0}, "mean_difference": 2.67, "mean_absolute_difference_as_percent_of_the_mean_size": 16.7, "mean_absolute_difference_in_changes_between_members_as_percent_of_their_mean_size": 16.8}}}, {"quantity": "the wurtzite phase's C33, in GPa", "methods_and_checks": ["DFT, for one domain at 0 K, from structures that the learned potential PET-MAD proposed. Each functional has its own relaxations. Against measurements, the stiffness of stress-free cells in r²SCAN+rVV10 had errors of −16 to +14% (19 values) in AlN and its alloys."], "members": [{"member": "n = 0 (Al48N48)", "r²SCAN+rVV10": 355.0, "r²SCAN": 355.0, "PBEsol": 325.0, "LDA": 340.0}, {"member": "n = 4 (Al40Mg4Hf4N48)", "r²SCAN+rVV10": 276.0, "r²SCAN": 277.0, "PBEsol": 250.0, "LDA": 260.0}, {"member": "n = 8 (Al32Mg8Hf8N48)", "r²SCAN+rVV10": 205.0, "r²SCAN": 207.0, "PBEsol": 182.0, "LDA": 188.0}], "agreement": {"margin": 1.5, "all methods": {"on_each_member's_sign": {"agree": 3, "disagree": 0}, "on_each_pair's_order": {"agree": 3, "disagree": 0}}, "r²SCAN against r²SCAN+rVV10": {"on_each_member's_sign": {"agree": 3, "disagree": 0}, "on_each_pair's_order": {"agree": 3, "disagree": 0}, "mean_difference": 1.0, "mean_absolute_difference_as_percent_of_the_mean_size": 0.4, "mean_absolute_difference_in_changes_between_members_as_percent_of_their_mean_size": 1.3}, "PBEsol against r²SCAN+rVV10": {"on_each_member's_sign": {"agree": 3, "disagree": 0}, "on_each_pair's_order": {"agree": 3, "disagree": 0}, "mean_difference": -26.3, "mean_absolute_difference_as_percent_of_the_mean_size": 9.4, "mean_absolute_difference_in_changes_between_members_as_percent_of_their_mean_size": 4.7}, "LDA against r²SCAN+rVV10": {"on_each_member's_sign": {"agree": 3, "disagree": 0}, "on_each_pair's_order": {"agree": 3, "disagree": 0}, "mean_difference": -16.0, "mean_absolute_difference_as_percent_of_the_mean_size": 5.7, "mean_absolute_difference_in_changes_between_members_as_percent_of_their_mean_size": 1.3}}}]}